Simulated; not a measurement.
{"material": "amorphous SiO₂/largely crystalline HfO₂ with an oxide layer of 75% Pb and 25% V", "family": "dipole layers between amorphous silica and largely crystalline hafnia", "design": {"dopant": "Pb", "codopant": "V", "share": 25}, "added_cations_1e14_per_cm2": {"Pb": 5.44, "V": 1.81}, "method": "Learned potentials made this structure. NEP89 quenched the two films, and PET-MAD relaxed them, and then, with every mass set to 25 u, melted the middle of the stack at 5000 K, held it at 3200 K for 4.5 ps, cooled it to 1400 K in 9 ps and then to 100 K, and relaxed it. r²SCAN at 500 eV (PAW, Γ point, dipole correction) then relaxed it for up to 12 steps, towards 0.12 eV/Å. Atoms tagged 0 stayed where the potentials put them, and those tagged 2 moved as one body. The undoped stacks' and crystalline oxides' values were calculated beforehand in the DFT code, with the same PAW files. A threshold shift is the vacuum step of a blank, which is the same stack with a layer of HfO₂, less this stack's.", "check_against_measurements": "This method missed its check: for six elements, differences between mean shifts were 0.32 V off, where 0.25 was allowed and predicting no change gives 0.44. That supports a large change's direction, and not its size. The other quantities are unchecked. No measured shift was compared for Pb. No measured shift was compared for V.", "limits": "There is no silicon channel, gate metal or fixed charge, and the layer was put at the interface by hand. The potentials have no explicit long-range electrostatics. PET-MAD's energies favour large dipoles more than r²SCAN's do, so it probably exaggerates differences between layers. The slab's free faces can set its gap. The melt's height is fixed by an assumed volume for each oxide, which the added thickness mostly repeats.", "note": "This is one small glass. Its step scatters from glass to glass by 0.6 to 1.2 V, depending on the layer, so only the mean of many is a prediction. A state's shares are as the DFT code divides it among the atoms, and another division would give other shares.", "zero_of_the_shifts": "The blank only adds HfO₂ to HfO₂, which should shift nothing, yet its vacuum step lies 0.26 ± 0.05 V from that of the stack with no layer, for an unknown cause. So the zero of these shifts is unsure by about that much, and those from the blank were mostly more negative than the measured ones.", "threshold_shift_of_all_cells_V": {"mean": -0.784, "standard_error": 0.07, "cells": 127, "mean_from_the_stack_with_no_layer": -0.523}, "r2SCAN": {"vacuum_step_hafnia_less_silica_eV": -0.419, "slab_gap_eV": 2.323, "highest_filled_state_shares": {"O": 0.76, "Si": 0.0, "Hf": 0.04, "Pb": 0.19, "V": 0.01}, "lowest_empty_state_shares": {"O": 0.27, "Si": 0.0, "Hf": 0.04, "Pb": 0.0, "V": 0.69}, "threshold_shift_V": -0.497, "largest_force_left_eV_per_angstrom": 0.077, "dopants": {"Pb": {"effective_coordination_number": 3.63, "oxygen_bond_angstrom": 2.392, "share_of_its_oxygens_on_Si": 0.33, "share_of_its_oxygens_on_Hf": 0.72}, "V": {"effective_coordination_number": 4.36, "oxygen_bond_angstrom": 1.756, "share_of_its_oxygens_on_Si": 0.2, "share_of_its_oxygens_on_Hf": 0.7}}, "Si_O_Si_bridges": 44, "oxygens_on_one_Si": 8, "O_O_bonds": 0}, "structure_from_the_learned_potentials": {"cell_angstrom": [10.5, 10.5, 30.0], "elements": "O O O O O O O O O O Si O O Si O Si O Si Si Si O O Si O Si Si O O O O O O O O O Si Si Si Si O O O O Si Si Si Si O O O O O O Si O Si Si Si O Si Si O O O Si O O O O O O O O O Hf O O Hf O O O O Hf Hf O Hf Hf O O O O O O O Hf Hf Hf O O O Hf O O O O Hf O O O O O Hf Hf O O O O Hf O O O Hf Hf O O Hf Hf O O O Hf O Hf O O Hf Hf O Hf O Hf O O O O Pb O Pb Pb Pb O O V Pb O O O O Pb O O O V", "tags": "1111110101100110011011001100011111101000000011001010110101000101010000002122121222221111211211111221122111122212122222112121221122222111112122111111111111111111111", "positions_angstrom": [[2.279, 4.503, 11.975], [4.358, 5.953, 12.702], [9.81, 9.968, 11.076], [1.391, 0.409, 9.861], [10.26, 4.842, 10.965], [1.217, 9.392, 15.825], [4.453, 9.65, 6.848], [0.985, 8.255, 12.54], [8.537, 1.467, 6.399], [8.538, 6.773, 11.022], [3.838, 4.814, 11.639], [7.376, 3.233, 5.086], [0.946, 4.693, 7.088], [9.77, 5.03, 14.54], [5.565, 0.745, 10.868], [6.876, 3.673, 9.01], [5.668, 2.308, 6.611], [4.536, 1.833, 11.603], [1.665, 1.936, 10.265], [7.638, 4.477, 6.127], [7.657, 4.562, 10.103], [7.026, 2.092, 9.372], [7.037, 1.801, 5.872], [3.736, 7.984, 8.907], [0.294, 0.121, 15.212], [10.431, 10.265, 9.614], [4.227, 7.091, 6.5], [0.634, 2.072, 6.68], [2.06, 8.692, 6.982], [8.894, 8.468, 13.001], [0.156, 6.095, 15.342], [3.909, 5.566, 10.191], [10.489, 10.447, 13.607], [8.921, 4.051, 15.543], [8.783, 5.788, 13.486], [10.15, 5.696, 7.112], [8.261, 7.036, 12.62], [1.544, 3.213, 7.418], [5.978, 0.838, 9.259], [6.539, 0.26, 5.495], [0.088, 8.867, 8.814], [5.784, 6.479, 8.477], [7.687, 3.846, 7.625], [4.573, 2.698, 7.737], [5.229, 7.323, 12.464], [4.686, 6.873, 9.607], [0.469, 8.68, 7.232], [9.09, 5.178, 5.987], [5.36, 7.608, 10.874], [5.279, 3.87, 8.652], [4.424, 1.198, 13.098], [10.352, 9.984, 6.456], [8.497, 4.598, 18.55], [10.244, 9.25, 12.508], [9.738, 0.863, 8.587], [0.704, 4.016, 11.99], [5.798, 6.813, 6.87], [9.02, 5.492, 10.142], [4.536, 1.378, 8.693], [9.944, 0.983, 6.986], [3.575, 8.362, 7.318], [6.701, 7.14, 13.032], [6.461, 5.6, 6.041], [9.302, 0.317, 15.891], [6.073, 9.755, 6.711], [3.13, 1.874, 10.877], [9.519, 5.755, 8.605], [6.605, 8.215, 6.559], [3.15, 3.108, 7.077], [6.627, 10.364, 8.127], [1.504, 2.949, 9.005], [10.481, 7.232, 6.715], [4.67, 1.366, 23.096], [9.762, 0.046, 21.28], [1.168, 8.087, 24.486], [1.165, 9.341, 22.903], [7.749, 1.978, 18.382], [6.416, 5.503, 23.385], [5.736, 5.057, 19.067], [1.17, 6.616, 23.098], [6.416, 4.128, 24.856], [8.164, 9.343, 22.903], [9.917, 5.504, 23.386], [4.669, 2.836, 24.487], [9.531, 2.86, 20.572], [2.747, 9.218, 17.31], [8.029, 1.388, 20.343], [6.478, 10.243, 14.263], [8.167, 6.618, 23.096], [0.184, 4.082, 13.518], [2.949, 0.007, 21.239], [1.17, 4.09, 22.906], [4.049, 9.714, 18.986], [6.254, 8.175, 20.81], [0.875, 3.917, 20.784], [0.98, 9.336, 20.741], [2.517, 6.303, 19.378], [2.919, 1.688, 24.913], [2.917, 4.129, 24.864], [10.085, 8.058, 20.397], [4.92, 6.174, 17.28], [9.912, 1.689, 24.913], [2.919, 6.939, 24.914], [0.838, 5.188, 19.237], [3.31, 5.269, 17.875], [4.979, 3.982, 20.706], [6.828, 2.998, 20.793], [6.417, 9.379, 24.861], [8.168, 1.371, 23.087], [4.667, 6.618, 23.094], [1.608, 2.38, 19.771], [9.915, 0.253, 23.386], [3.101, 1.083, 19.439], [6.416, 6.937, 24.913], [9.917, 6.939, 24.912], [4.673, 9.342, 22.901], [4.664, 4.091, 22.905], [2.917, 0.253, 23.386], [2.493, 7.903, 20.894], [2.939, 4.883, 21.012], [1.166, 1.366, 23.103], [4.285, 8.83, 20.776], [4.669, 8.087, 24.485], [6.907, 2.082, 15.905], [2.918, 9.38, 24.855], [8.167, 2.837, 24.482], [7.511, 3.69, 16.966], [6.715, 0.166, 21.286], [8.167, 4.095, 22.9], [6.422, 1.686, 24.91], [8.166, 8.088, 24.487], [9.916, 4.131, 24.857], [6.42, 0.251, 23.385], [6.392, 5.445, 21.327], [6.065, 4.89, 16.342], [8.222, 4.544, 20.587], [8.251, 8.875, 20.824], [3.977, 7.824, 16.58], [1.167, 2.839, 24.49], [4.449, 7.095, 19.579], [2.918, 5.501, 23.39], [9.912, 9.38, 24.858], [1.281, 10.268, 18.996], [2.875, 0.959, 17.442], [6.533, 7.306, 18.064], [7.127, 0.099, 17.199], [8.252, 10.05, 19.244], [1.833, 7.347, 14.407], [3.168, 2.129, 15.631], [8.151, 1.58, 14.203], [4.491, 8.589, 13.181], [8.074, 6.752, 20.047], [4.877, 10.164, 13.945], [9.83, 6.621, 18.188], [1.747, 7.747, 18.22], [4.816, 3.47, 11.744], [9.922, 5.283, 21.362], [0.69, 2.482, 11.446], [0.142, 1.552, 18.041], [4.483, 2.398, 19.717], [1.045, 1.533, 15.483], [4.004, 10.318, 15.364], [6.358, 6.734, 19.65]]}, "structure_after_r2SCAN": {"cell_angstrom": [10.5, 10.5, 30.0], "elements": "O O O O O O O O O O Si O O Si O Si O Si Si Si O O Si O Si Si O O O O O O O O O Si Si Si Si O O O O Si Si Si Si O O O O O O Si O Si Si Si O Si Si O O O Si O O O O O O O O O Hf O O Hf O O O O Hf Hf O Hf Hf O O O O O O O Hf Hf Hf O O O Hf O O O O Hf O O O O O Hf Hf O O O O Hf O O O Hf Hf O O Hf Hf O O O Hf O Hf O O Hf Hf O Hf O Hf O O O O Pb O Pb Pb Pb O O V Pb O O O O Pb O O O V", "tags": "1111110101100110011011001100011111101000000011001010110101000101010000002122121222221111211211111221122111122212122222112121221122222111112122111111111111111111111", "positions_angstrom": [[2.31, 4.502, 11.882], [4.371, 5.952, 12.672], [9.706, 9.925, 10.999], [1.362, 0.401, 9.887], [10.27, 4.86, 10.934], [1.431, 9.563, 15.507], [4.453, 9.65, 6.848], [0.932, 8.176, 12.387], [8.537, 1.467, 6.399], [8.534, 6.798, 10.991], [3.866, 4.82, 11.596], [7.376, 3.233, 5.086], [0.946, 4.693, 7.088], [9.846, 5.075, 14.47], [5.558, 0.726, 10.854], [6.876, 3.673, 9.01], [5.668, 2.308, 6.611], [4.532, 1.828, 11.575], [1.651, 1.93, 10.268], [7.638, 4.477, 6.127], [7.661, 4.564, 10.1], [7.023, 2.093, 9.371], [7.037, 1.801, 5.872], [3.736, 7.984, 8.907], [0.474, 0.273, 14.916], [10.409, 10.26, 9.602], [4.227, 7.091, 6.5], [0.634, 2.072, 6.68], [2.06, 8.692, 6.982], [8.894, 8.484, 12.994], [0.191, 6.141, 15.318], [3.929, 5.572, 10.156], [10.59, 10.478, 13.358], [9.012, 4.02, 15.381], [8.84, 5.812, 13.43], [10.15, 5.696, 7.112], [8.276, 7.055, 12.594], [1.544, 3.213, 7.418], [5.978, 0.838, 9.259], [6.539, 0.26, 5.495], [0.088, 8.867, 8.814], [5.784, 6.479, 8.477], [7.687, 3.846, 7.625], [4.573, 2.698, 7.737], [5.246, 7.327, 12.454], [4.694, 6.888, 9.605], [0.469, 8.68, 7.232], [9.09, 5.178, 5.987], [5.374, 7.621, 10.865], [5.279, 3.87, 8.652], [4.41, 1.203, 13.068], [10.352, 9.984, 6.456], [8.63, 4.8, 18.193], [10.229, 9.216, 12.401], [9.738, 0.863, 8.587], [0.741, 4.045, 11.934], [5.798, 6.813, 6.87], [9.018, 5.503, 10.137], [4.536, 1.378, 8.693], [9.944, 0.983, 6.986], [3.575, 8.362, 7.318], [6.718, 7.113, 13.011], [6.461, 5.6, 6.041], [9.518, 0.497, 15.658], [6.073, 9.755, 6.711], [3.12, 1.857, 10.864], [9.519, 5.755, 8.605], [6.605, 8.215, 6.559], [3.15, 3.108, 7.077], [6.627, 10.364, 8.127], [1.504, 2.949, 9.005], [10.481, 7.232, 6.715], [4.835, 1.648, 22.741], [9.934, 0.321, 20.928], [1.333, 8.369, 24.131], [1.33, 9.623, 22.548], [7.744, 2.168, 18.114], [6.582, 5.784, 23.03], [5.938, 5.299, 18.704], [1.335, 6.898, 22.743], [6.581, 4.41, 24.501], [8.329, 9.625, 22.548], [10.082, 5.786, 23.031], [4.835, 3.117, 24.132], [9.676, 3.121, 20.202], [2.947, 9.447, 17.014], [8.167, 1.646, 20.042], [6.63, 10.299, 14.004], [8.332, 6.9, 22.741], [0.303, 4.179, 13.47], [3.138, 0.286, 20.885], [1.336, 4.372, 22.551], [4.251, 9.999, 18.628], [6.436, 8.442, 20.418], [1.023, 4.172, 20.447], [1.149, 9.587, 20.415], [2.667, 6.558, 19.046], [3.084, 1.97, 24.558], [3.082, 4.411, 24.509], [10.262, 8.299, 20.141], [5.062, 6.35, 16.946], [10.078, 1.971, 24.558], [3.085, 7.221, 24.559], [1.005, 5.416, 18.884], [3.466, 5.464, 17.591], [5.132, 4.267, 20.369], [6.968, 3.273, 20.487], [6.582, 9.661, 24.506], [8.333, 1.653, 22.732], [4.833, 6.9, 22.739], [1.761, 2.603, 19.481], [10.08, 0.535, 23.032], [3.281, 1.368, 19.103], [6.581, 7.219, 24.558], [10.083, 7.221, 24.557], [4.839, 9.624, 22.546], [4.83, 4.372, 22.55], [3.082, 0.535, 23.031], [2.682, 8.178, 20.54], [3.097, 5.154, 20.682], [1.332, 1.648, 22.748], [4.475, 9.099, 20.424], [4.834, 8.369, 24.13], [6.953, 2.189, 15.638], [3.083, 9.662, 24.5], [8.333, 3.119, 24.127], [7.522, 3.803, 16.76], [6.845, 0.429, 20.94], [8.333, 4.377, 22.545], [6.587, 1.968, 24.555], [8.332, 8.37, 24.132], [10.081, 4.413, 24.502], [6.585, 0.532, 23.03], [6.542, 5.738, 20.963], [6.136, 5.008, 15.999], [8.372, 4.81, 20.24], [8.441, 9.106, 20.488], [4.079, 7.965, 16.245], [1.333, 3.121, 24.135], [4.626, 7.337, 19.223], [3.084, 5.783, 23.035], [10.078, 9.662, 24.503], [1.477, 10.484, 18.65], [2.948, 1.266, 17.113], [6.698, 7.518, 17.659], [7.218, 0.22, 16.957], [8.436, 10.287, 18.918], [1.878, 7.418, 14.29], [3.31, 2.398, 15.3], [8.334, 1.783, 14.034], [4.529, 8.598, 13.18], [8.241, 7.005, 19.66], [5.018, 10.192, 13.882], [9.995, 6.78, 17.76], [1.897, 7.969, 17.863], [4.824, 3.466, 11.686], [10.077, 5.543, 21.004], [0.679, 2.5, 11.434], [0.339, 1.766, 17.722], [4.636, 2.713, 19.332], [1.248, 1.684, 15.036], [4.333, 10.425, 15.38], [6.532, 6.994, 19.264]]}, "run_times": ["melt and quench of 2 cells with the learned potential PET-MAD, 64 runs (163 atoms): 3,244 to 5,828 s each on 4 vCPUs (AMD EPYC, Intel Xeon).", "r²SCAN relaxation, 127 runs (163 atoms): 108 to 819 s each on 16 vCPUs (AMD EPYC, Intel Xeon).", "HSE06 single point, 4 runs (163 atoms): 756 to 891 s each on 16 vCPUs (AMD EPYC)."]}